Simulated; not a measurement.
{"formula": "Ag2HgF5", "space_group": "C2/c", "property": "Bader charges", "method": {"name": "r²SCAN, with Bader's analysis of the density", "program": "our DFT code", "known_error": "In our tests on over 100 crystals, our DFT code's and VASP's mean charges of an element differed by 0.01 e in the median, and by about 0.3 e at most, in perchlorates, where our DFT code's match a calculation with all the electrons."}, "notes": ["A Bader charge is not an oxidation state: in a salt it's usually smaller, and in an alloy it also counts how the atoms share the space.", "Our own script averages the atoms' charges, and gives any maximum of the density on a bond between two like atoms of a non-metal or metalloid to those atoms.", "Electrons between the atoms, as in an electride, count as an atom's unless the density has a maximum there.", "The values leave out spin–orbit coupling.", "The remaining notes are on the crystal's structure and ground state.", "Without a U, r²SCAN can turn an insulating oxide or halide with moments into a metal.", "r²SCAN can give a metal moments that are too large, or that the real one lacks, and can choose the wrong order."], "caution": "The crystal's structure or ground state is in some doubt; see the notes after the results.", "values": {"mean_charges_e": {"Ag": 1.04, "Hg": 1.33, "F": -0.68}, "mean_basin_volumes_Å3": {"Ag": 17.0, "Hg": 18.7, "F": 13.5}}, "structure": {"cell": {"a": 14.629, "b": 5.566, "c": 5.918, "beta": 91.8}, "sites": [["Ag", "8f", 0.0729, 0.238, 0.5474], ["Hg", "4c", 0.25, 0.25, 0], ["F", "4e", 0, 0.0528, 0.25], ["F", "8f", 0.1067, 0.4421, 0.8519], ["F", "8f", 0.1905, 0.0428, 0.3171]], "relaxed_in": "r²SCAN", "starting_structure": "a calculated one from the Alexandria database"}, "ground_state": {"method": "r²SCAN", "program": "our DFT code", "energy_above_hull_meV_per_atom": 29, "magnetic_order": "antiferromagnetic", "kind_of_order_is_decided_in_this_method": false}, "notes_on_the_results": {"notes": ["The remaining notes are on the crystal's structure and ground state.", "The magnetic order is undecided, since the lowest states are too close to rank with confidence."]}, "run_times": {"this_property": ["Our DFT code, r²SCAN single point with Bader charges (32 atoms, 240 k-points, spin-polarised): 3.0 min on 16 vCPUs (AMD EPYC)."]}}